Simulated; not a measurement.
{"material": "amorphous P₀.₇Si₀.₃O₂.₃₅ on GaN", "family": "amorphous insulators on GaN and silicon carbide", "design": {"channel": "GaN", "host": "P", "guest": "Si", "share": 0.3, "nitrogen": 0}, "what": "one cell of amorphous P₀.₇Si₀.₃O₂.₃₅", "formula": "O80P24Si10", "method": "Quenched from the melt with the learned potential PET-MAD, which also gave the vibrations, and relaxed with its cell in r²SCAN (our DFT code). The gap with vibrations is from one snapshot, so its difference from the gap at rest is noisy. A gap is at Γ. It passes over one filled level for every 20 anions, and up to as many empty ones that are spread over fewer than ten atoms. The optical permittivity is from r²SCAN in VASP.", "check_against_measurements": {"summary": "Barriers for holes were compared with 18 photoemission values from three groups, mostly of simple oxides on GaN. A change of insulator within one group's values was 0.63 eV off, against 1.03 eV for predicting no change, but among the metal oxides alone it was hardly better than predicting no change. Barriers for electrons failed the same check (1.6 eV off, no better than no change), and oxynitrides, the interface's own dipole and the other properties are unchecked.", "properties": {"barrier for holes": {"bar": "missed, with an error in a change of 0.63 eV, where 0.5 was allowed and predicting no change gives 1.03", "least_change_taken_as_resolved": "0.65 eV"}}, "failed": {"barrier for electrons": "an error in a change of 1.63 eV, against a bar of 0.50 and 1.60 for predicting no change"}}, "known_limit": "Against 12 measured cases on GaN and SiC, ten of this method's conduction edges were within about 0.8 eV, as often high as low. MgO's was about 3 eV too low, and that of an oxide of Al and Ti 1.5 eV too high. So a change in the barrier for electrons between insulators was no better than predicting none.", "caveats": ["By our own rule, a cell is partly crystallised if its cations' strongest Bragg peak is over half a perfect crystal's. Glassy ones have 0.15 to 0.4 of it, and some lie between.", "The hybrid's gaps of these glasses can miss those of real films by about 2 eV either way. Silica's is 9.9 eV against a measured 8.9 (Afanas'ev and Stesmans, 2000), and MgO's barriers on GaN are 2.3 eV for holes and 0.1 for electrons, against a measured 1.2 and 2.8 (Supardan and colleagues, 2019)."], "quench_ps": 14.1, "partly_crystallised": false, "density_g_cm3": 1.949, "optical_permittivity_zz": 1.943, "gap_ev": {"r2scan": 5.471, "hse06": 6.587, "dielectric_dependent_pbe0": 10.163, "dielectric_dependent_pbe0_with_vibrations": 9.572}, "cations": {"P": {"anions_around": 4.0, "median_bond_angstrom": 1.567}, "Si": {"anions_around": 4.1, "median_bond_angstrom": 1.623}}, "largest_force_left_ev_angstrom": 0.054, "structure_from_learned_potential": {"lattice_angstrom": [[12.698, 0.0, 0.0], [0.0, 12.698, 0.0], [0.0, 0.0, 12.698]], "sites_fractional": [["O", 0.6897, 0.2092, 0.687], ["P", 0.8718, 0.0457, 0.9647], ["O", 0.2892, 0.7256, 0.904], ["O", 0.1086, 0.0893, 0.0961], ["P", 0.5258, 0.0733, 0.1324], ["O", 0.0297, 0.7306, 0.4435], ["O", 0.5024, 0.0054, 0.0289], ["O", 0.67, 0.6998, 0.9192], ["Si", 0.2145, 0.8056, 0.8344], ["O", 0.6564, 0.3586, 0.071], ["O", 0.6762, 0.4129, 0.6865], ["P", 0.8283, 0.2554, 0.4764], ["O", 0.1252, 0.1258, 0.6924], ["O", 0.1656, 0.5752, 0.4638], ["O", 0.1282, 0.9127, 0.619], ["O", 0.9445, 0.8385, 0.5952], ["P", 0.0309, 0.1723, 0.0874], ["Si", 0.0454, 0.9444, 0.8827], ["O", 0.3559, 0.5676, 0.9939], ["O", 0.0455, 0.627, 0.6195], ["O", 0.9308, 0.1456, 0.0158], ["O", 0.0516, 0.3989, 0.6748], ["O", 0.8086, 0.5358, 0.5819], ["O", 0.3854, 0.3887, 0.0861], ["O", 0.3907, 0.5117, 0.6255], ["Si", 0.3484, 0.0055, 0.7512], ["O", 0.9527, 0.9506, 0.9695], ["O", 0.7379, 0.5939, 0.7693], ["Si", 0.6336, 0.4154, 0.9592], ["O", 0.0685, 0.2794, 0.0338], ["O", 0.5581, 0.1863, 0.0849], ["Si", 0.9283, 0.1488, 0.2937], ["O", 0.7927, 0.0136, 0.0529], ["O", 0.2624, 0.868, 0.4781], ["O", 0.9372, 0.9012, 0.4014], ["O", 0.2189, 0.4802, 0.295], ["O", 0.5373, 0.1811, 0.5645], ["P", 0.3318, 0.5996, 0.6885], ["O", 0.5891, 0.8717, 0.9219], ["O", 0.3313, 0.7069, 0.6494], ["O", 0.4905, 0.4062, 0.4935], ["P", 0.0102, 0.9225, 0.6445], ["P", 0.447, 0.2012, 0.6531], ["O", 0.4796, 0.7097, 0.933], ["P", 0.6577, 0.1561, 0.5797], ["P", 0.8455, 0.4911, 0.4725], ["O", 0.5627, 0.757, 0.7544], ["O", 0.7211, 0.5098, 0.9458], ["O", 0.8646, 0.3657, 0.5112], ["O", 0.8339, 0.7299, 0.4661], ["O", 0.2728, 0.0935, 0.8166], ["P", 0.1104, 0.3337, 0.9298], ["O", 0.1591, 0.2432, 0.8569], ["O", 0.0189, 0.1029, 0.3705], ["Si", 0.0485, 0.6162, 0.4937], ["P", 0.7577, 0.6139, 0.8906], ["O", 0.4998, 0.5569, 0.1337], ["O", 0.9723, 0.0336, 0.6103], ["O", 0.2792, 0.4135, 0.4858], ["P", 0.5364, 0.9885, 0.9087], ["P", 0.5759, 0.7615, 0.8675], ["O", 0.1701, 0.0455, 0.4805], ["P", 0.2264, 0.9527, 0.5443], ["P", 0.3936, 0.4638, 0.5073], ["O", 0.6926, 0.0498, 0.561], ["O", 0.6517, 0.3283, 0.8682], ["O", 0.5177, 0.4647, 0.9569], ["O", 0.8604, 0.2387, 0.3606], ["O", 0.4328, 0.9637, 0.8501], ["O", 0.1826, 0.2204, 0.3764], ["O", 0.9513, 0.2134, 0.7189], ["O", 0.2785, 0.8934, 0.7739], ["P", 0.9238, 0.801, 0.4559], ["P", 0.2466, 0.5063, 0.4019], ["O", 0.7759, 0.4945, 0.3831], ["O", 0.0881, 0.0652, 0.8758], ["O", 0.5056, 0.2836, 0.7279], ["O", 0.3489, 0.2417, 0.6109], ["O", 0.6089, 0.0672, 0.8694], ["P", 0.9939, 0.4334, 0.7678], ["O", 0.4407, 0.0684, 0.2069], ["P", 0.988, 0.1587, 0.6252], ["P", 0.3784, 0.6452, 0.9085], ["O", 0.2215, 0.551, 0.7136], ["P", 0.1601, 0.1326, 0.8042], ["O", 0.8713, 0.4391, 0.7585], ["P", 0.1178, 0.1472, 0.4339], ["O", 0.3611, 0.5599, 0.4297], ["O", 0.0029, 0.3629, 0.8722], ["O", 0.9803, 0.212, 0.193], ["O", 0.9994, 0.9141, 0.7654], ["Si", 0.1088, 0.614, 0.7265], ["O", 0.1828, 0.4197, 0.9441], ["O", 0.3931, 0.5882, 0.8007], ["Si", 0.6301, 0.3085, 0.7452], ["O", 0.0631, 0.2019, 0.5346], ["O", 0.1352, 0.8645, 0.9167], ["O", 0.8795, 0.1731, 0.5454], ["O", 0.6363, 0.0308, 0.1776], ["O", 0.7442, 0.2019, 0.1355], ["O", 0.8339, 0.0679, 0.8596], ["O", 0.3024, 0.0052, 0.6229], ["P", 0.6366, 0.2657, 0.1475], ["O", 0.9619, 0.5267, 0.459], ["O", 0.0331, 0.5455, 0.8055], ["P", 0.4436, 0.485, 0.0636], ["O", 0.8435, 0.0648, 0.249], ["O", 0.8617, 0.6501, 0.9198], ["O", 0.6064, 0.2891, 0.2548], ["Si", 0.7546, 0.0761, 0.1586], ["O", 0.7083, 0.241, 0.492], ["O", 0.4435, 0.0948, 0.7134], ["Si", 0.7725, 0.494, 0.6965], ["O", 0.1357, 0.7288, 0.7709]]}, "structure_after_r2scan": {"lattice_angstrom": [[13.042, -0.45, -0.302], [-0.45, 12.439, 0.205], [-0.302, 0.205, 12.126]], "sites_fractional": [["O", 0.6671, 0.2086, 0.6823], ["P", 0.8846, 0.0249, 0.956], ["O", 0.3101, 0.7379, 0.9206], ["O", 0.0838, 0.0741, 0.1359], ["P", 0.528, 0.0229, 0.1285], ["O", 0.0158, 0.7512, 0.4382], ["O", 0.4991, 0.9676, 0.0125], ["O", 0.6824, 0.7019, 0.9213], ["Si", 0.2227, 0.8093, 0.8552], ["O", 0.6342, 0.3347, 0.0801], ["O", 0.6856, 0.4165, 0.6874], ["P", 0.8217, 0.2584, 0.4723], ["O", 0.143, 0.1174, 0.7055], ["O", 0.1568, 0.6064, 0.4502], ["O", 0.1228, 0.9169, 0.6039], ["O", 0.944, 0.8329, 0.6084], ["P", 0.027, 0.164, 0.0944], ["Si", 0.0692, 0.9404, 0.9036], ["O", 0.37, 0.5732, 0.0164], ["O", 0.049, 0.6371, 0.6179], ["O", 0.941, 0.1371, 0.9985], ["O", 0.0362, 0.4036, 0.6687], ["O", 0.8318, 0.5366, 0.5938], ["O", 0.3874, 0.398, 0.132], ["O", 0.3827, 0.5374, 0.6203], ["Si", 0.3511, 0.0157, 0.7464], ["O", 0.969, 0.9407, 0.9765], ["O", 0.7615, 0.5939, 0.7833], ["Si", 0.6098, 0.4009, 0.9652], ["O", 0.0921, 0.2638, 0.0433], ["O", 0.5438, 0.1488, 0.0939], ["Si", 0.9161, 0.15, 0.2906], ["O", 0.8083, 0.9899, 0.0475], ["O", 0.24, 0.8954, 0.447], ["O", 0.9091, 0.9116, 0.412], ["O", 0.2073, 0.5334, 0.2686], ["O", 0.5271, 0.1927, 0.5343], ["P", 0.327, 0.6147, 0.6922], ["O", 0.6079, 0.8727, 0.8892], ["O", 0.3282, 0.7286, 0.6621], ["O", 0.4739, 0.4519, 0.4735], ["P", 0.0161, 0.924, 0.6494], ["P", 0.4401, 0.2149, 0.6218], ["O", 0.4962, 0.712, 0.937], ["P", 0.6387, 0.1591, 0.5663], ["P", 0.8467, 0.4985, 0.4744], ["O", 0.5677, 0.7249, 0.7432], ["O", 0.6956, 0.502, 0.9528], ["O", 0.8669, 0.3683, 0.5094], ["O", 0.8283, 0.7193, 0.4744], ["O", 0.3004, 0.1066, 0.8283], ["P", 0.1292, 0.3303, 0.9376], ["O", 0.1825, 0.2484, 0.8647], ["O", 0.0061, 0.1089, 0.3742], ["Si", 0.0443, 0.6344, 0.4858], ["P", 0.7577, 0.6062, 0.9126], ["O", 0.5388, 0.5522, 0.129], ["O", 0.9707, 0.0316, 0.6099], ["O", 0.2681, 0.4478, 0.4647], ["P", 0.5452, 0.9798, 0.8921], ["P", 0.5883, 0.7515, 0.8575], ["O", 0.1683, 0.0758, 0.4816], ["P", 0.2165, 0.9689, 0.5298], ["P", 0.3814, 0.5034, 0.4926], ["O", 0.6628, 0.0494, 0.552], ["O", 0.6257, 0.3195, 0.8675], ["O", 0.4953, 0.4398, 0.9633], ["O", 0.8548, 0.24, 0.3555], ["O", 0.4495, 0.954, 0.8156], ["O", 0.154, 0.2551, 0.3713], ["O", 0.9619, 0.1985, 0.7327], ["O", 0.2688, 0.911, 0.7889], ["P", 0.9104, 0.8048, 0.465], ["P", 0.2354, 0.5489, 0.3835], ["O", 0.7655, 0.4986, 0.3898], ["O", 0.1257, 0.0612, 0.9056], ["O", 0.4994, 0.3074, 0.6922], ["O", 0.3438, 0.2456, 0.57], ["O", 0.6122, 0.0766, 0.8774], ["P", 0.9956, 0.4273, 0.7742], ["O", 0.4529, 0.9929, 0.2089], ["P", 0.9726, 0.1579, 0.6244], ["P", 0.3881, 0.6518, 0.9228], ["O", 0.2185, 0.5556, 0.7079], ["P", 0.1863, 0.1322, 0.8177], ["O", 0.8756, 0.4277, 0.7792], ["P", 0.1036, 0.1684, 0.4345], ["O", 0.3478, 0.6078, 0.4195], ["O", 0.0206, 0.3493, 0.8772], ["O", 0.9643, 0.2169, 0.1838], ["O", 0.0258, 0.9166, 0.7756], ["Si", 0.1131, 0.6153, 0.73], ["O", 0.1947, 0.4266, 0.9563], ["O", 0.3841, 0.5919, 0.8114], ["Si", 0.619, 0.3126, 0.7361], ["O", 0.0518, 0.2109, 0.542], ["O", 0.1469, 0.8528, 0.9449], ["O", 0.8659, 0.1714, 0.5509], ["O", 0.642, 0.99, 0.1591], ["O", 0.7336, 0.1743, 0.0982], ["O", 0.8425, 0.033, 0.8439], ["O", 0.3011, 0.006, 0.615], ["P", 0.6371, 0.2267, 0.1451], ["O", 0.9585, 0.5383, 0.4475], ["O", 0.0396, 0.5419, 0.8133], ["P", 0.454, 0.4824, 0.0817], ["O", 0.8321, 0.0586, 0.249], ["O", 0.8557, 0.6309, 0.9696], ["O", 0.6408, 0.2292, 0.2646], ["Si", 0.754, 0.0515, 0.142], ["O", 0.705, 0.2456, 0.4838], ["O", 0.4415, 0.1132, 0.6988], ["Si", 0.7869, 0.4935, 0.7098], ["O", 0.1464, 0.7265, 0.7868]]}, "run_times": ["r²SCAN and HSE06 on the channel's crystal in our DFT code (4 atoms): 11 s on 16 vCPUs (Intel Xeon).", "melt, quench and vibrations of the glass with PET-MAD, 6 runs (114 atoms): 2,326 to 2,442 s each on 4 vCPUs (AMD EPYC).", "r²SCAN relaxation of the glass in our DFT code, 5 runs (114 atoms): 423 to 877 s each on 16 vCPUs (AMD EPYC, Intel Xeon).", "levels of the glass in our DFT code, once with HSE06 and twice with dielectric-dependent PBE0, 5 runs (114 atoms): 280 to 1,039 s each on 16 vCPUs (AMD EPYC, Intel Xeon).", "r²SCAN relaxation of the glass in our DFT code, with no result: 3,830 s on 16 vCPUs (AMD EPYC).", "melt and quench of the insulator on the channel with PET-MAD, 10 runs (291 atoms): 1,271 to 1,742 s each on 16 vCPUs (AMD EPYC).", "r²SCAN relaxation of the stack in our DFT code, 10 runs (381 atoms): 767 to 1,424 s each on 16 vCPUs (Intel Xeon)."]}